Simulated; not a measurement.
{"property": "XPS core-level shifts at a defect", "host": "crystalline InGaZnO₄, with Ga and Zn ordered in rows", "formula": "InGaZnO4", "space_group": "P2/m", "defect": "Ir on a site of Ga", "symbol": "Ir_Ga(+2)", "charge": 2, "series": ["Core-level shifts of the host's atoms around a guest on a site of Ga in crystalline InGaZnO₄, with Ga and Zn ordered in rows"], "method": "Every value is calculated by DFT, and not measured, in the plane-wave PAW program VASP 6.6.1. The cell has 168 sites, on a lattice from r²SCAN in our DFT code, with one mean-value k-point, a cutoff of 410 eV, a finer grid for the density than usual and the PAW files Ga_d_GW, In_d, Ir, O and Zn. The start is the lowest state of this charge in an earlier search of many sites, shapes and spins, in r²SCAN and HSE06. Its relaxation is in the meta-GGA r²SCAN, as a closed shell. That state's bonds, charges and core levels are used to choose at most three atoms, within 5.5 Å of the defect. On that structure, r²SCAN, the screened hybrid HSE06 and the GGA PBEsol give each one's binding energy as the difference of two total energies (ΔSCF), without and with a whole core hole. Its electron leaves the cell, the valence electrons relax, and the atoms and the other core electrons are held. The hole has no spin, and there is no spin–orbit coupling. Such an energy holds a constant of the PAW file, so only its shift is given, from a reference in the same supercell. Our own code aligns each cell with the perfect one by its far atoms' core levels, and takes out the potential of a charged defect's images, as Kumagai and Oba's point charges (Phys. Rev. B 89, 195205) in the crystal's calculated static permittivity. Bader charges are from critic2, with the smooth valence density summed in the whole density's basins, so they can differ from all-electron ones. The warm-ups start from neutral atoms' density, which in a charged cell draws a harmless warning from VASP's mixer (BRMIX).", "definitions": "A positive shift is to a higher binding energy. It's that between two peaks of one sample, with one Fermi level, in the limit of few defects. A defect that moves the Fermi level also moves all the peaks together, which isn't counted. A charged defect's own potential is counted, with no screening by free carriers or by a nearby defect of the other sign. The initial-state part is from the Kohn–Sham core level in the ground state, and the screening part is the rest, which is negative where the electrons screen the hole better than at the reference. The final state is the one that an SCF with a closed shell reached, and there are no satellites, widths or intensities. Few atoms lie beside a dilute defect, so a shift doesn't show that its peak could be seen. A small v is a vacancy.", "lab_check": "This method missed its lab check, whose mark was a mean miss of 25%. On 36 shifts of a host's atom with one or two known bonds changed, r²SCAN's mean miss was 0.63 eV, or 56% of the measured shifts' mean size (59% in HSE06 and 52% in PBEsol). Of the 34 that were measured at 0.3 eV or more, it gave 33 the right sign and 1 almost no shift, but it gave the smaller shift of Si–H in silicon the wrong sign. All are lines of O, C, Si, Ge or As, so no metal's line was checked, and none was measured at a lone defect in a bulk crystal. They are of the same bond at a surface, at an interface or in a film, where its strain, screening and charge differ. Our shift was too large in 13 of the 14 where our defect was charged (mostly O–H), and too small in 15 of the 22 where it was neutral. On 6 shifts between two forms of a guest, mostly in heavily doped or implanted samples, r²SCAN's mean miss was 2.55 eV (89%), with every sign right. Most of that miss is from two shifts in SiO₂ between forms of opposite charge, which it made about 2.5 times too large.", "known_error": "In our tests in r²SCAN, a cell about twice as large moved 35 shifts at 16 charged defects by a mean 0.02 eV (1.5% of their mean size) and at most 0.08, and 12 shifts at 6 neutral ones by a mean 0.04 eV (6%) and at most 0.15, at a deep defect in silicon. A cutoff of 600 eV with harder PAW files for the light elements moved 20 shifts by a mean 0.01 eV (0.7%). Like atoms' core levels in the perfect cells differ by up to 0.04 eV, and mostly by under 0.01, so a shift of under 0.1 eV means little. Searching 47 defects again, with three times the random moves, found a state that was over 0.1 eV lower at 5 of their 154 stable charges (3%), all in oxides.", "notes": ["Ir's own line isn't given, as this defect is the reference for Ir's other forms in this crystal."], "lines": [{"line": "O 1s", "atom": "O2", "which": "the O whose bonds the defect changes most, or one of several such, which is on or near a site of its own, 1.8 Å from the nearest part of the defect", "neighbours_in_r²SCAN": "1 Ir at 1.84 Å, 2 Zn at 2.08 to 2.09 Å and 1 Ga at 2.39 Å", "Bader_charge_in_r²SCAN_e": -0.97, "against": "the line of O on the same kind of site in the perfect crystal", "note": "With the hole the lowest empty level lies only 0.09 eV in r²SCAN and 0.08 eV in PBEsol above the highest filled one, at this k-point, and the far atoms feel only part of the charge that they do of a hole in the perfect crystal (73% in PBEsol). So some charge may have fallen towards that hole, or another final state may lie close by, and this shift is less sure.", "shift_eV": {"r²SCAN": 1.89, "HSE06": 2.15, "PBEsol": 1.74}, "shift_from_the_mean_line_of_all_its_sites_eV": {"r²SCAN": 1.96, "HSE06": 2.21, "PBEsol": 1.84}, "agreement_between_methods": "The three methods agree on the sign. They span 0.41 eV, or 21% of their mean size.", "parts_in_r²SCAN_eV": {"initial_state": 2.64, "screening": -0.75}, "alignment_and_images_included_in_r²SCAN_eV": 0.58, "reference_sites_in_r²SCAN": [{"is_this_atom's": true, "share": 0.25, "neighbours": "2 Ga at 1.88 to 2.15 Å and 2 Zn at 1.97 to 1.98 Å", "Bader_charge_e": -1.3, "shift_from_the_mean_eV": 0.07}, {"share": 0.25, "neighbours": "2 Ga at 1.89 to 1.90 Å and 2 Zn at 1.99 to 2.34 Å", "Bader_charge_e": -1.3, "shift_from_the_mean_eV": 0.27}, {"share": 0.25, "neighbours": "1 Zn at 1.98 Å and 3 In at 2.15 to 2.17 Å", "Bader_charge_e": -1.28, "shift_from_the_mean_eV": -0.24}, {"share": 0.25, "neighbours": "1 Ga at 1.94 Å and 3 In at 2.21 to 2.23 Å", "Bader_charge_e": -1.3, "shift_from_the_mean_eV": -0.1}]}, {"line": "Zn 2p", "atom": "Zn15", "which": "of the Zn at and around the defect, the one with the largest initial-state shift, which is on or near a site of its own, 3.4 Å from the nearest part of the defect", "neighbours_in_r²SCAN": "5 O at 1.94 to 2.29 Å", "Bader_charge_in_r²SCAN_e": 1.35, "against": "the line of Zn in the perfect crystal", "shift_eV": {"r²SCAN": 0.9, "HSE06": 0.93, "PBEsol": 0.86}, "agreement_between_methods": "The three methods agree on the sign. They span 0.07 eV, or 8% of their mean size.", "parts_in_r²SCAN_eV": {"initial_state": 1.13, "screening": -0.23}, "alignment_and_images_included_in_r²SCAN_eV": 0.55, "reference_sites_in_r²SCAN": [{"neighbours": "5 O at 1.97 to 2.34 Å", "Bader_charge_e": 1.33}]}, {"line": "Ga 2p", "atom": "Ga7", "which": "of the Ga at and around the defect, the one with the largest initial-state shift, which is on or near a site of its own, 3.2 Å from the nearest part of the defect", "neighbours_in_r²SCAN": "5 O at 1.86 to 2.39 Å", "Bader_charge_in_r²SCAN_e": 1.9, "against": "the line of Ga in the perfect crystal", "shift_eV": {"r²SCAN": 0.87, "HSE06": 0.94, "PBEsol": 0.8}, "agreement_between_methods": "The three methods agree on the sign. They span 0.14 eV, or 16% of their mean size.", "parts_in_r²SCAN_eV": {"initial_state": 0.94, "screening": -0.07}, "alignment_and_images_included_in_r²SCAN_eV": 0.57, "reference_sites_in_r²SCAN": [{"neighbours": "5 O at 1.88 to 2.15 Å", "Bader_charge_e": 1.93}]}], "structure_in_r²SCAN": {"shape": "One Ir lies on a 5-fold site of Ga, with 5 O at 1.84 to 2.08 Å.", "largest_force_eV_per_Å": 0.04, "triplet_above_the_closed_shell_at_this_structure_and_k_point_eV": 0.64, "nearest_and_most_shifted_atoms": {"columns": "atom, x, y and z (Å from the defect's middle), Bader charge (e), and initial-state shift (eV; Ga 2p, In 3d, O 1s and Zn 2p) from its own site in the perfect crystal, or for one of the defect's own atoms from its reference", "rows": ["Ir1 0.000 0.000 0.000 +1.79 –", "O2 1.580 0.923 -0.164 -0.97 +2.64", "O3 -1.605 0.958 -0.156 -1.03 +2.27", "O4 0.023 -1.873 -0.136 -1.03 +2.25", "O5 -0.015 -0.008 2.000 -1.14 +1.27", "O6 0.053 0.028 -2.074 -1.17 +1.70", "Ga7 1.658 0.959 -2.557 +1.90 +0.94", "Zn8 -1.707 0.945 -2.586 +1.32 +0.90", "Zn9 -0.033 -1.951 -2.587 +1.32 +0.90", "Ga10 1.735 -2.916 0.045 +1.93 +0.93", "Ga11 -1.657 2.966 0.036 +1.93 +0.94", "Zn12 -3.410 -0.051 0.101 +1.34 +1.00", "Zn13 3.412 -0.025 0.130 +1.35 +1.13", "Zn14 -1.746 -2.937 0.115 +1.34 +1.00", "Zn15 1.679 2.986 0.132 +1.35 +1.13", "In16 -1.676 0.964 3.133 +1.95 +0.55"]}, "primitive_cell_Å": ["6.6346 0.0248 0.0275", "-1.6479 2.8543 0.0000", "1.6985 0.9806 8.6074"], "supercell_matrix": [[-2, -3, 1], [0, 3, -1], [-1, -3, -1]], "nearest_image_Å": 13.2}, "run_times": ["r²SCAN relaxation in VASP, with core levels and a triplet's single point (168 atoms): 2,682 s on 16 vCPUs (AMD EPYC).", "r²SCAN relaxation of the perfect cell in VASP, with core levels (168 atoms): 1,183 s on 16 vCPUs (AMD EPYC).", "r²SCAN single point in VASP, and its Bader charges in critic2, 2 runs (168 atoms): 760 to 2,363 s each on 16 vCPUs (AMD EPYC).", "r²SCAN single points without a core hole and with each, in VASP, from a semilocal warm-up, 4 runs (168 atoms): 829 to 4,621 s each on 16 vCPUs (AMD EPYC, Intel Xeon).", "HSE06 single point without a core hole, in VASP, from a semilocal warm-up, 2 runs (168 atoms): 3,040 to 3,777 s each on 16 vCPUs (AMD EPYC).", "HSE06 single point with a core hole, in VASP, from a semilocal warm-up, 9 runs (168 atoms): 2,747 to 4,173 s each on 16 vCPUs (AMD EPYC, Intel Xeon).", "PBEsol single points without a core hole and with each, in VASP, from a semilocal warm-up, 4 runs (168 atoms): 487 to 3,202 s each on 16 vCPUs (AMD EPYC).", "PBEsol single point without a core hole, in VASP, from a semilocal warm-up (168 atoms): 293 s on 16 vCPUs (AMD EPYC)."]}